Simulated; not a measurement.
{"formula": "Au2GaAlSe4", "space_group": "I-4", "property": "Mössbauer parameters", "of": {"nucleus": "197Au"}, "method": {"name": "r²SCAN+rVV10", "program": "dft", "known_error": "Those of linear gold(I) were 11 to 38% too small, and those of square-planar gold(III) up to 1.9 mm/s off, most of all where the measured one is near zero."}, "notes": ["Spin–orbit coupling is left out, which can move the gradients at and beside Au. In our tests it moved some heavy elements' by next to nothing, and Bi's in Bi₂Se₃ by over half.", "The line was fitted to shifts from −1.47 to +2.45 mm/s, so one outside that range may be further off.", "The remaining notes are on the crystal's structure and ground state.", "The ground state's two gaps alone don't show whether spin–orbit coupling has inverted the bands."], "caution": "The crystal's structure or ground state is in some doubt; see the notes after the results.", "values": {"sites": {"Au1": {"isomer_shift_mm_per_s": null, "quadrupole_splitting_mm_per_s": 0.74, "Vzz_1e21_V_per_m2": 6.94, "asymmetry": 0, "Vzz_axis": "along c"}, "Au2": {"isomer_shift_mm_per_s": null, "quadrupole_splitting_mm_per_s": 0.77, "Vzz_1e21_V_per_m2": 7.28, "asymmetry": 0, "Vzz_axis": "along c"}}}, "structure": {"cell": {"a": 5.882, "c": 11.111}, "sites": [["Au", "2a", 0, 0, 0], ["Au", "2c", 0, 0.5, 0.25], ["Ga", "2b", 0, 0, 0.5], ["Al", "2d", 0, 0.5, 0.75], ["Se", "8g", 0.223, 0.2511, 0.6258]], "relaxed_in": "r²SCAN+rVV10", "starting_structure": "a calculated one from the Open Quantum Materials Database"}, "ground_state": {"method": "r²SCAN+rVV10", "program": "dft", "energy_above_hull_meV_per_atom": 112, "magnetic_order": "none"}, "notes_on_the_results": {"notes": ["The parameters are for atoms at rest. Velocities are for the γ ray of 77.3 keV. The splitting has the sign of eQVzz, for the ground level's tabulated quadrupole moment Q of +547 mb (Stone, IAEA, INDC(NDS)-0833, 2021). A site's number counts its element's sites in the structure's order.", "At Au1 the isomer shift comes out as −2.49 mm/s.", "At Au2 the isomer shift comes out as −2.50 mm/s.", "By Löwdin's projections in the DFT code, Au1's d orbitals hold 9.82 electrons, and dxy + dx²−y² − (dxz + dyz)/2 − dz² is 0.00, with z along the axis of Vzz; Au2's d orbitals hold 9.82 electrons, and dxy + dx²−y² − (dxz + dyz)/2 − dz² is 0.00, with z along the axis of Vzz. These counts move charge from anions to cations, so they compare only between sites with like neighbours, and to about 0.03 electron. A positive imbalance makes Vzz more positive, but uneven p orbitals, which aren't counted, often outweigh it.", "The isomer shift is against a source in Pt, from the density at the nucleus by a straight line that is fitted to the measured shifts of 12 sites. It misses those by nearly a fifth of their range, so the shift isn't given as a value.", "The remaining notes are on the crystal's structure and ground state.", "In r²SCAN+rVV10, a gap as narrow as this crystal's is often half the real one, or less."]}, "run_times": {"this_property": ["r²SCAN+rVV10 single point with electric field gradients (8 atoms, 200 k-points): 35 s on 4 vCPUs (Intel Xeon).", "r²SCAN+rVV10 single point (8 atoms, 200 k-points): 37 s on 4 vCPUs (AMD EPYC).", "Together these used 4.8 vCPU-minutes."]}}